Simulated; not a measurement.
{"formula": "Sr2MnHfO6", "space_group": "I4/m", "property": "effective masses", "method": {"name": "r²SCAN+U without spin–orbit coupling or phonons, as the bare bands' conductivity masses, averaged over each edge's carriers at 300 K", "program": "The DFT code and BoltzTraP2 26.3.1", "known_error": "We have no test on magnets, whose masses depend strongly on the functional and the U."}, "notes": ["A carrier's mass is the harmonic mean over directions.", "The distance to the next band is the least at one k-point, among the states within 0.1 eV of the edge.", "The moments are held in their order, which a real crystal may have lost at 300 K. Another order, even of nearly the same energy, can halve or double a heavy mass.", "These masses can depend strongly on the U, and with the same U two codes differed by a quarter in one of our tests. Real carriers in such a crystal may hop as small polarons, which are left out.", "The remaining notes are on the crystal's structure and ground state.", "In our tests on oxides, the gap in r²SCAN with a U missed measured ones by 0.5 eV on average, and was about as often too wide as too narrow.", "r²SCAN+U can choose the wrong magnetic order, or give one to a crystal that really has none."], "caution": "The crystal's structure or ground state is in some doubt; see the notes after the results.", "values": {"electron_mass_mₑ": 0.66, "electron_masses_by_direction_mₑ": {"in the ab plane": 0.52, "along c": 1.4}, "electron_density_of_states_mass_mₑ": 2.1, "effective_density_of_conduction_states_at_300_K_per_cm3": 7.4e+19, "distance_to_the_next_conduction_band_of_its_spin_eV": 0.03, "hole_mass_mₑ": 1.9, "hole_masses_by_direction_mₑ": {"in the ab plane": 2.8, "along c": 1.2}, "hole_density_of_states_mass_mₑ": 5.6, "effective_density_of_valence_states_at_300_K_per_cm3": 3.3e+20, "distance_to_the_next_valence_band_of_its_spin_eV": 0.0}, "structure": {"cell": {"a": 5.566, "c": 7.919}, "sites": [["Sr", "4d", 0, 0.5, 0.25], ["Mn", "2a", 0, 0, 0], ["Hf", "2b", 0, 0, 0.5], ["O", "4e", 0, 0, 0.2404], ["O", "8h", 0.2144, 0.266, 0]], "relaxed_in": "r²SCAN+U (U = 1.7 eV on Mn)", "starting_structure": "a calculated one, made by putting other elements into a structure from the Materials Project or the Crystallography Open Database and relaxing it with the learned potential PET-OMat"}, "ground_state": {"method": "r²SCAN+U", "program": "dft", "energy_above_hull_meV_per_atom": 0, "magnetic_order": "antiferromagnetic"}, "notes_on_the_results": {"notes": ["Two bands of one spin meet at the valence top.", "The magnetic cell is twice as large as the crystal's primitive cell. That folds the bands, so the next band can be the same one, brought from another wavevector.", "The remaining notes are on the crystal's structure and ground state.", "In rougher runs, whose k-points may differ, another magnetic order has nearly the lowest one's energy, and a gap in r²SCAN+U that is about 0.4 eV wider."]}, "run_times": {"this_property": ["r²SCAN+U single point with band energies, 7 runs (20 atoms, 150 k-points, spin-polarised): from 11 s (bands at 1 k-point) to 48 s (bands at 242 k-points) on 16 vCPUs (AMD EPYC), summing to 4.2 min.", "BoltzTraP2, band interpolation and Boltzmann transport (20 atoms, 18 bands, 773 irreducible k-points): 29 s on 4 vCPUs (AMD EPYC).", "Together these used 69 vCPU-minutes."]}}